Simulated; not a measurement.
{"material": "ScRh₃ on InGaAs₂(001)", "family": "metallic compounds on III–V and II–VI semiconductors", "design": {"semiconductor": "InGaAs2", "face": "(001)", "contact": "ScRh3"}, "name": "ScRh₃ on InGaAs₂(001)", "semiconductor": "InGaAs2", "semiconductor_face": "(001)", "contact": "ScRh3", "contact_structure": "relaxed from COD 2310176", "contact_space_group": "Pm-3m", "spin": "none, so any magnetic order is left out", "terminating_element": null, "segregated_element": null, "method": "Periodic cells of alternating semiconductor and contact, each with two interfaces and its own orientation of the contact, which takes the strain. The learned potential PET-MAD chose each cell's endings and arrangement. Our DFT code then relaxed all but the semiconductor's middle in r²SCAN (PAW, 480 eV). A barrier joins r²SCAN's Fermi level to the bulk's HSE06 band edges through the electrostatic potential in that middle, with spin–orbit coupling in the valence edge. It and the interface energy are means of the cell's two interfaces. The interface energy is against the bulk semiconductor and the strained contact, whose strain energy is the learned potential's, at the chemical potentials given, and against the pure element for any added atoms. A relaxation has settled once its forces are under 0.12 eV/Å and the next step promises under 0.03 eV, or once they are under 0.35 eV/Å and two steps have gained under 0.03 eV.", "check_against_measurements": {"summary": "This method failed its comparison with measurements on such contacts. Against 47 published barriers of cleanly laid contacts on III–V crystals, nearly all pure metals and two on an antimony-covered face, it was 0.30 eV off (root mean square), and 0.19 eV too low on average. The difference between two contacts on one crystal was 0.22 eV off, which is worse than the 0.17 eV of predicting none, though the difference between two semiconductors under one metal did beat that. These compounds, the ordered alloys and interface energies are unchecked. So these values are this method's, and aren't known to be a real contact's.", "properties": {}}, "notes": ["arsenic's chemical potential is against its layers as r²SCAN relaxed them, which lie much further apart than in grey arsenic", "every interface is clean and at 0 K; the search lets the outer 3 to 4 Å of each crystal mix, which for a reactive metal can take up most or all of the contact, as that may be only 11 Å thick", "the search is short and can miss the lowest arrangement, and the barriers have no image lowering or band bending", "the k-mesh is shifted to leave out the zone's centre, so states at a band's very edge aren't sampled; a negative barrier means that the Fermi level lies in the band, and its size is rough", "VASP supplied the band edges' small steps from the k-mesh to the true extrema, and the spin–orbit shift", "InGaAs₂ is an ordered crystal, which stands for the alloy with equal parts"], "caution": "Some of these results are doubtful; see the notes after them.", "electron_barrier_eV": -0.18, "hole_barrier_eV": 0.7, "hse06_band_gap_eV": 0.52, "interface_energy_J_per_m2": -0.28, "values_are": "means over the cells", "cells_without_a_result": 0, "barrier_standard_error_eV": 0.1, "barrier_standard_error_is": "from these cells' scatter", "chemical_potentials_against_the_elements_eV": {"In": -0.53, "Ga": -0.53, "As": -0.26, "Sc": -1.31, "Rh": -0.44}, "cells": [{"contact_face": "(210)", "contact_strains_percent": [6.6, -4.6], "area_angstrom2": 69.0, "formula": "As40Ga20In16Rh45Sc19", "electron_barrier_eV": -0.45, "hole_barrier_eV": 0.97, "interface_energy_J_per_m2": -0.41, "rough_electron_barriers_at_the_semiconductors_upper_and_lower_faces_from_the_field_in_its_middle_eV": [-0.38, -0.52], "k_mesh": [4, 4, 1], "largest_force_eV_per_angstrom": 0.081, "relaxation_settled": true, "thickest_mixed_layer_angstrom": 2.6, "contact_atoms": 64, "contact_atoms_over_3.6_angstrom_from_the_semiconductors": 33, "structure_from_the_learned_potential": {"lattice_angstrom": [[8.308, 0.0, 0.0], [0.0, 8.308, 0.0], [-1.967, 2.8, 41.324]], "species": ["Rh", "Rh", "Rh", "Rh", "Sc", "Sc", "Rh", "Rh", "Rh", "Rh", "Rh", "Rh", "Sc", "Sc", "Rh", "Rh", "As", "As", "As", "As", "Sc", "Sc", "Ga", "Ga", "Ga", "Ga", "As", "As", "As", "As", "In", "In", "In", "In", "As", "As", "As", "As", "Ga", "Ga", "Ga", "Ga", "As", "As", "As", "As", "In", "In", "In", "In", "As", "As", "As", "As", "Ga", "Ga", "Ga", "Ga", "As", "As", "As", "As", "In", "In", "In", "In", "As", "As", "As", "As", "Ga", "Ga", "Ga", "Ga", "As", "As", "As", "As", "In", "In", "In", "In", "As", "As", "As", "As", "Ga", "Sc", "Ga", "Ga", "Ga", "As", "As", "Rh", "As", "As", "Rh", "Rh", "Sc", "Sc", "Rh", "Rh", "Rh", "Rh", "Sc", "Rh", "Rh", "Sc", "Rh", "Rh", "Rh", "Rh", "Sc", "Sc", "Rh", "Rh", "Rh", "Rh", "Rh", "Rh", "Sc", "Sc", "Rh", "Rh", "Rh", "Rh", "Rh", "Rh", "Sc", "Sc", "Rh", "Rh", "Rh", "Rh", "Rh", "Rh", "Sc", "Sc", "Rh", "Rh"], "cartesian_positions_angstrom": [[6.232, 5.91, -17.186], [2.077, 5.911, -17.19], [4.154, 1.736, -17.026], [-0.0, 1.736, -17.027], [6.232, 8.478, -16.486], [2.078, 8.478, -16.484], [-0.002, 4.3, -16.238], [4.152, 4.3, -16.238], [0.001, 6.896, -15.518], [4.155, 6.896, -15.518], [2.077, 2.568, -15.152], [6.232, 2.568, -15.152], [6.23, 5.179, -14.704], [2.076, 5.179, -14.706], [4.152, 0.857, -14.005], [8.306, 0.857, -14.004], [8.307, 3.308, -13.972], [4.153, 3.308, -13.973], [6.229, 7.679, -13.907], [2.075, 7.678, -13.906], [2.07, 1.782, -12.48], [6.224, 1.782, -12.48], [8.306, 5.068, -11.913], [4.152, 5.068, -11.913], [4.156, 7.683, -11.913], [0.002, 7.683, -11.912], [6.231, 4.142, -10.726], [2.077, 4.142, -10.726], [2.082, 8.262, -10.439], [6.236, 8.262, -10.439], [2.075, 6.127, -8.886], [6.229, 6.127, -8.886], [6.238, 2.093, -8.885], [2.084, 2.093, -8.885], [-0.001, 6.206, -7.309], [8.314, 2.103, -7.306], [4.152, 6.206, -7.308], [4.16, 2.103, -7.306], [0.0, 0.0, -5.92], [8.308, 4.154, -5.92], [4.154, 0.0, -5.92], [4.154, 4.154, -5.92], [6.231, 8.308, -4.557], [6.231, 4.154, -4.557], [2.077, 0.0, -4.557], [2.077, 4.154, -4.557], [6.231, 6.231, -2.96], [6.231, 2.077, -2.96], [2.077, 6.231, -2.96], [2.077, 2.077, -2.96], [0.0, 6.231, -1.363], [8.308, 2.077, -1.363], [4.154, 6.231, -1.363], [4.154, 2.077, -1.363], [0.0, 0.0, 0.0], [8.308, 4.154, 0.0], [4.154, 0.0, 0.0], [4.154, 4.154, 0.0], [6.231, 8.308, 1.363], [6.231, 4.154, 1.363], [2.077, 0.0, 1.363], [2.077, 4.154, 1.363], [6.231, 6.231, 2.96], [6.231, 2.077, 2.96], [2.077, 6.231, 2.96], [2.077, 2.077, 2.96], [0.0, 6.231, 4.557], [8.308, 2.077, 4.557], [4.154, 6.231, 4.557], [4.154, 2.077, 4.557], [0.0, 0.0, 5.92], [8.308, 4.154, 5.92], [4.154, 0.0, 5.92], [4.154, 4.154, 5.92], [6.24, 8.279, 7.286], [6.242, 4.184, 7.402], [2.069, -0.069, 7.261], [2.071, 4.164, 7.271], [2.064, 2.053, 8.753], [6.248, 2.009, 8.886], [2.064, 6.184, 8.891], [6.242, 6.312, 9.015], [4.1, 1.928, 10.443], [0.061, 1.931, 10.55], [4.09, 6.445, 10.631], [0.07, 6.499, 10.657], [4.003, 4.18, 11.45], [2.142, 8.293, 11.508], [0.122, 4.227, 11.491], [4.329, 1.207, 13.022], [0.064, 1.605, 13.184], [6.594, 3.926, 13.245], [1.93, 3.943, 13.241], [4.279, 3.571, 13.763], [6.362, 7.693, 14.098], [2.158, 7.658, 14.117], [2.204, 1.764, 14.294], [6.312, 1.786, 14.39], [0.076, 5.761, 14.669], [4.304, 5.926, 14.73], [0.106, 0.1, 15.308], [4.253, 0.141, 15.39], [2.199, 4.282, 15.584], [6.338, 4.294, 15.603], [0.128, 2.64, 16.282], [2.167, 6.768, 16.381], [6.361, 6.791, 16.398], [4.252, 2.634, 16.403], [2.174, 1.026, 17.132], [6.352, 1.034, 17.136], [0.11, 5.146, 17.232], [4.268, 5.169, 17.266], [4.263, 7.699, 18.077], [0.112, 7.699, 18.057], [6.354, 3.51, 18.127], [2.177, 3.506, 18.119], [4.267, 1.894, 18.954], [0.111, 1.901, 18.903], [6.347, 6.025, 19.021], [2.179, 6.036, 18.995], [4.257, 4.418, 19.832], [0.116, 4.413, 19.83], [6.35, 0.252, 19.779], [2.179, 0.255, 19.777], [4.264, 6.916, 20.717], [0.114, 6.913, 20.713], [6.34, 2.769, 20.682], [2.186, 2.768, 20.681], [4.264, 1.121, 21.525], [0.109, 1.125, 21.509], [6.344, 5.283, 21.631], [2.186, 5.285, 21.628], [4.265, 3.676, 22.364], [0.112, 3.675, 22.364], [6.342, 7.799, 22.429], [2.184, 7.8, 22.428], [4.262, 6.157, 23.376], [0.11, 6.157, 23.376], [6.344, 2.026, 23.207], [2.185, 2.025, 23.208]]}, "structure_relaxed_in_r2scan": {"lattice_angstrom": [[8.308, 0.0, 0.0], [0.0, 8.308, 0.0], [-1.961, 2.791, 41.329]], "species": ["Rh", "Rh", "Rh", "Rh", "Sc", "Sc", "Rh", "Rh", "Rh", "Rh", "Rh", "Rh", "Sc", "Sc", "Rh", "Rh", "As", "As", "As", "As", "Sc", "Sc", "Ga", "Ga", "Ga", "Ga", "As", "As", "As", "As", "In", "In", "In", "In", "As", "As", "As", "As", "Ga", "Ga", "Ga", "Ga", "As", "As", "As", "As", "In", "In", "In", "In", "As", "As", "As", "As", "Ga", "Ga", "Ga", "Ga", "As", "As", "As", "As", "In", "In", "In", "In", "As", "As", "As", "As", "Ga", "Ga", "Ga", "Ga", "As", "As", "As", "As", "In", "In", "In", "In", "As", "As", "As", "As", "Ga", "Sc", "Ga", "Ga", "Ga", "As", "As", "Rh", "As", "As", "Rh", "Rh", "Sc", "Sc", "Rh", "Rh", "Rh", "Rh", "Sc", "Rh", "Rh", "Sc", "Rh", "Rh", "Rh", "Rh", "Sc", "Sc", "Rh", "Rh", "Rh", "Rh", "Rh", "Rh", "Sc", "Sc", "Rh", "Rh", "Rh", "Rh", "Rh", "Rh", "Sc", "Sc", "Rh", "Rh", "Rh", "Rh", "Rh", "Rh", "Sc", "Sc", "Rh", "Rh"], "cartesian_positions_angstrom": [[6.231, 5.859, -17.205], [2.075, 5.86, -17.208], [4.153, 1.691, -17.058], [-0.002, 1.696, -17.064], [6.232, 8.401, -16.504], [2.074, 8.402, -16.505], [-0.0, 4.235, -16.246], [4.153, 4.235, -16.246], [-0.0, 6.838, -15.488], [4.154, 6.84, -15.491], [2.074, 2.516, -15.217], [6.231, 2.515, -15.218], [6.23, 5.135, -14.757], [2.076, 5.136, -14.758], [4.15, 0.849, -14.045], [8.306, 0.848, -14.043], [8.307, 3.312, -13.95], [4.153, 3.312, -13.953], [6.228, 7.606, -13.916], [2.075, 7.605, -13.917], [2.074, 1.784, -12.561], [6.228, 1.783, -12.562], [8.308, 5.101, -11.902], [4.154, 5.102, -11.904], [4.153, 7.736, -11.91], [-0.0, 7.735, -11.908], [6.231, 4.172, -10.668], [2.078, 4.172, -10.667], [2.076, 8.311, -10.411], [6.231, 8.311, -10.413], [2.076, 6.161, -8.892], [6.229, 6.161, -8.892], [6.232, 2.131, -8.884], [2.078, 2.132, -8.884], [-0.002, 6.217, -7.288], [8.309, 2.103, -7.28], [4.153, 6.217, -7.288], [4.155, 2.103, -7.28], [0.0, 0.0, -5.92], [8.308, 4.154, -5.92], [4.154, 0.0, -5.92], [4.154, 4.154, -5.92], [6.231, 8.308, -4.557], [6.231, 4.154, -4.557], [2.077, 0.0, -4.557], [2.077, 4.154, -4.557], [6.231, 6.231, -2.96], [6.231, 2.077, -2.96], [2.077, 6.231, -2.96], [2.077, 2.077, -2.96], [0.0, 6.231, -1.363], [8.308, 2.077, -1.363], [4.154, 6.231, -1.363], [4.154, 2.077, -1.363], [0.0, 0.0, 0.0], [8.308, 4.154, 0.0], [4.154, 0.0, 0.0], [4.154, 4.154, 0.0], [6.231, 8.308, 1.363], [6.231, 4.154, 1.363], [2.077, 0.0, 1.363], [2.077, 4.154, 1.363], [6.231, 6.231, 2.96], [6.231, 2.077, 2.96], [2.077, 6.231, 2.96], [2.077, 2.077, 2.96], [0.0, 6.231, 4.557], [8.308, 2.077, 4.557], [4.154, 6.231, 4.557], [4.154, 2.077, 4.557], [0.0, 0.0, 5.92], [8.308, 4.154, 5.92], [4.154, 0.0, 5.92], [4.154, 4.154, 5.92], [6.238, 8.292, 7.271], [6.239, 4.186, 7.366], [2.066, -0.044, 7.235], [2.07, 4.168, 7.236], [2.043, 2.072, 8.761], [6.247, 2.024, 8.908], [2.057, 6.192, 8.859], [6.248, 6.308, 9.0], [4.076, 1.94, 10.41], [0.061, 1.954, 10.536], [4.079, 6.438, 10.547], [0.077, 6.488, 10.596], [3.992, 4.197, 11.456], [2.151, 8.326, 11.555], [0.133, 4.246, 11.516], [4.358, 1.202, 13.07], [0.057, 1.63, 13.22], [6.616, 3.96, 13.298], [1.928, 3.96, 13.274], [4.292, 3.577, 13.745], [6.356, 7.682, 14.105], [2.193, 7.632, 14.11], [2.228, 1.748, 14.276], [6.31, 1.787, 14.425], [0.084, 5.766, 14.744], [4.322, 5.907, 14.795], [0.122, 0.117, 15.299], [4.26, 0.129, 15.43], [2.225, 4.262, 15.622], [6.331, 4.281, 15.655], [0.134, 2.644, 16.334], [2.173, 6.778, 16.373], [6.372, 6.802, 16.402], [4.258, 2.64, 16.438], [2.169, 1.052, 17.132], [6.365, 1.06, 17.147], [0.12, 5.156, 17.257], [4.272, 5.181, 17.302], [4.265, 7.711, 18.066], [0.119, 7.711, 18.046], [6.358, 3.492, 18.182], [2.18, 3.488, 18.175], [4.271, 1.889, 18.988], [0.115, 1.891, 18.95], [6.362, 6.043, 19.014], [2.177, 6.046, 18.99], [4.262, 4.422, 19.834], [0.121, 4.414, 19.835], [6.356, 0.249, 19.813], [2.182, 0.252, 19.805], [4.27, 6.906, 20.71], [0.116, 6.902, 20.708], [6.339, 2.763, 20.701], [2.202, 2.763, 20.706], [4.27, 1.085, 21.554], [0.115, 1.094, 21.546], [6.349, 5.292, 21.615], [2.19, 5.294, 21.607], [4.269, 3.659, 22.371], [0.116, 3.665, 22.376], [6.348, 7.765, 22.436], [2.192, 7.77, 22.432], [4.265, 6.121, 23.38], [0.12, 6.124, 23.382], [6.347, 1.999, 23.197], [2.19, 1.998, 23.198]]}}, {"contact_face": "(110)", "contact_strains_percent": [1.1, -4.6], "area_angstrom2": 103.5, "formula": "As60Ga30In24Rh65Sc28", "electron_barrier_eV": -0.24, "hole_barrier_eV": 0.76, "interface_energy_J_per_m2": -0.07, "rough_electron_barriers_at_the_semiconductors_upper_and_lower_faces_from_the_field_in_its_middle_eV": [-0.11, -0.37], "k_mesh": [4, 2, 1], "largest_force_eV_per_angstrom": 0.076, "relaxation_settled": true, "thickest_mixed_layer_angstrom": 2.3, "contact_atoms": 93, "contact_atoms_over_3.6_angstrom_from_the_semiconductors": 49, "structure_from_the_learned_potential": {"lattice_angstrom": [[4.154, 8.308, 0.0], [-8.308, 8.308, 0.0], [1.976, -1.078, 40.907]], "species": ["Sc", "Rh", "Sc", "Sc", "Rh", "Rh", "Sc", "Rh", "Rh", "Sc", "Rh", "Rh", "Rh", "Rh", "Rh", "Rh", "Rh", "Rh", "Rh", "Rh", "Sc", "Sc", "Sc", "Sc", "Sc", "Rh", "Rh", "Rh", "Rh", "As", "As", "As", "As", "As", "As", "Ga", "Sc", "Sc", "Ga", "Ga", "Ga", "Ga", "Ga", "As", "As", "As", "As", "As", "As", "In", "In", "In", "In", "In", "In", "As", "As", "As", "As", "As", "As", "Ga", "Ga", "Ga", "Ga", "Ga", "Ga", "As", "As", "As", "As", "As", "As", "In", "In", "In", "In", "In", "In", "As", "As", "As", "As", "As", "As", "Ga", "Ga", "Ga", "Ga", "Ga", "Ga", "As", "As", "As", "As", "As", "As", "In", "In", "In", "In", "In", "In", "As", "As", "As", "As", "As", "As", "Ga", "Ga", "Ga", "Ga", "Ga", "Ga", "As", "As", "As", "As", "As", "As", "In", "In", "In", "In", "In", "In", "As", "As", "As", "As", "As", "As", "Ga", "Ga", "Ga", "Ga", "Ga", "Sc", "Rh", "Rh", "Rh", "Ga", "As", "As", "As", "As", "As", "Rh", "Rh", "As", "Rh", "Sc", "Sc", "Sc", "Sc", "Sc", "Rh", "Rh", "Rh", "Rh", "Rh", "Rh", "Rh", "Rh", "Rh", "Rh", "Sc", "Sc", "Sc", "Rh", "Rh", "Rh", "Rh", "Rh", "Sc", "Sc", "Rh", "Rh", "Rh", "Rh", "Rh", "Rh", "Rh", "Rh", "Rh", "Rh", "Sc", "Sc", "Sc", "Sc", "Sc", "Rh", "Rh", "Rh", "Rh", "Rh", "Rh", "Rh", "Rh", "Rh", "Rh", "Rh", "Rh", "Rh", "Rh", "Rh"], "cartesian_positions_angstrom": [[-5.743, 11.671, -17.664], [-4.538, 9.086, -17.652], [-0.77, 1.71, -17.637], [-2.438, 13.306, -17.629], [-1.197, 10.773, -17.627], [-3.671, 15.872, -17.63], [0.024, 8.294, -17.606], [1.269, 5.861, -17.62], [-2.033, 4.164, -17.546], [-3.323, 6.613, -17.502], [-3.454, 11.183, -16.326], [-4.701, 13.779, -16.311], [0.307, 3.824, -16.24], [2.345, 7.916, -16.248], [1.062, 10.369, -16.223], [-6.778, 9.648, -16.213], [-2.225, 8.651, -16.182], [-4.362, 4.475, -16.145], [-5.633, 6.984, -16.105], [-0.995, 6.195, -16.067], [-4.543, 9.041, -14.994], [-3.721, 16.056, -14.903], [-1.994, 3.998, -14.852], [1.421, 5.85, -14.812], [-1.26, 10.611, -14.78], [-5.42, 11.758, -14.646], [-2.758, 13.194, -14.59], [0.082, 8.316, -14.534], [-3.342, 6.709, -14.39], [2.192, 9.375, -14.315], [0.644, 2.662, -14.212], [-4.592, 4.78, -13.764], [-1.103, 6.492, -13.595], [-4.582, 14.138, -13.173], [-3.581, 10.894, -13.207], [-3.62, 8.252, -12.419], [-6.089, 6.471, -12.419], [-6.072, 10.222, -12.23], [-0.13, 4.387, -12.19], [0.012, 9.004, -12.142], [4.013, 8.361, -12.093], [0.009, 11.582, -11.799], [-4.11, 12.509, -11.402], [2.001, 8.33, -10.668], [-1.932, 8.374, -10.641], [-2.075, 4.084, -10.636], [-6.25, 8.272, -10.424], [1.901, 4.052, -10.494], [-1.909, 12.623, -10.389], [-2.058, 6.243, -9.072], [2.099, 10.345, -8.962], [2.008, 6.305, -8.963], [-2.067, 10.355, -8.921], [-6.273, 10.367, -8.738], [-6.186, 6.285, -8.656], [0.022, 10.388, -7.331], [-4.02, 6.252, -7.282], [-4.119, 10.389, -7.294], [-4.235, 14.54, -7.308], [-0.071, 2.059, -7.26], [-0.043, 6.226, -7.347], [0.0, 12.462, -5.92], [-4.154, 8.308, -5.92], [-4.154, 12.462, -5.92], [0.0, 0.0, -5.92], [0.0, 4.154, -5.92], [0.0, 8.308, -5.92], [-2.077, 12.462, -4.557], [-6.231, 8.308, -4.557], [2.077, 4.154, -4.557], [2.077, 8.308, -4.557], [-2.077, 4.154, -4.557], [-2.077, 8.308, -4.557], [-2.077, 10.385, -2.96], [-2.077, 14.54, -2.96], [-6.231, 10.385, -2.96], [2.077, 6.231, -2.96], [2.077, 10.385, -2.96], [-2.077, 6.231, -2.96], [0.0, 10.385, -1.363], [-4.154, 6.231, -1.363], [-4.154, 10.385, -1.363], [-4.154, 14.54, -1.363], [0.0, 2.077, -1.363], [0.0, 6.231, -1.363], [0.0, 12.462, 0.0], [-4.154, 8.308, 0.0], [-4.154, 12.462, 0.0], [0.0, 0.0, 0.0], [0.0, 4.154, 0.0], [0.0, 8.308, 0.0], [-2.077, 12.462, 1.363], [-6.231, 8.308, 1.363], [2.077, 4.154, 1.363], [2.077, 8.308, 1.363], [-2.077, 4.154, 1.363], [-2.077, 8.308, 1.363], [-2.077, 10.385, 2.96], [-2.077, 14.54, 2.96], [-6.231, 10.385, 2.96], [2.077, 6.231, 2.96], [2.077, 10.385, 2.96], [-2.077, 6.231, 2.96], [0.0, 10.385, 4.557], [-4.154, 6.231, 4.557], [-4.154, 10.385, 4.557], [-4.154, 14.54, 4.557], [0.0, 2.077, 4.557], [0.0, 6.231, 4.557], [0.0, 12.462, 5.92], [-4.154, 8.308, 5.92], [-4.154, 12.462, 5.92], [0.0, 0.0, 5.92], [0.0, 4.154, 5.92], [0.0, 8.308, 5.92], [-2.087, 12.468, 7.29], [-6.246, 8.292, 7.294], [2.09, 4.126, 7.325], [2.086, 8.331, 7.302], [-2.074, 4.063, 7.28], [-2.077, 8.393, 7.305], [-2.13, 6.212, 8.715], [2.268, 6.246, 8.855], [-2.165, 14.532, 8.898], [-6.153, 10.329, 8.913], [-2.064, 2.048, 8.976], [-2.104, 10.469, 8.972], [-0.034, 6.181, 10.325], [-4.167, 6.052, 10.398], [0.063, 1.976, 10.559], [-4.176, 10.561, 10.593], [0.016, 10.272, 10.614], [-4.109, 14.494, 10.799], [-3.507, 8.3, 11.32], [-1.063, 8.218, 11.757], [0.722, 4.026, 11.756], [-0.086, 12.274, 12.013], [-7.863, 8.392, 12.09], [1.898, 6.559, 12.183], [-4.937, 12.537, 12.179], [-0.873, 5.796, 12.699], [-3.876, 6.29, 12.915], [-2.799, 12.492, 13.437], [-4.791, 8.442, 13.675], [-6.088, 11.008, 13.687], [-1.593, 10.152, 13.715], [3.165, 7.901, 14.253], [-2.416, 4.866, 14.276], [-7.073, 8.899, 14.389], [-0.478, 12.172, 14.442], [0.527, 6.45, 14.522], [-3.838, 10.49, 14.582], [-2.291, 7.783, 14.813], [-0.141, 3.304, 14.89], [0.854, 9.589, 14.901], [-5.153, 13.304, 14.894], [-5.934, 6.349, 14.924], [-2.812, 12.621, 16.109], [-3.59, 5.96, 16.139], [-6.107, 11.055, 16.161], [-1.05, 1.064, 16.169], [-1.486, 10.079, 16.171], [-4.797, 8.432, 16.173], [-4.001, 15.195, 16.208], [-2.365, 3.453, 16.222], [-0.24, 7.663, 16.409], [0.989, 5.148, 16.448], [-3.8, 10.565, 17.551], [-0.517, 12.212, 17.572], [-7.085, 8.937, 17.587], [-2.573, 8.055, 17.614], [0.793, 9.733, 17.654], [-0.082, 3.083, 17.662], [-5.884, 6.408, 17.629], [-5.004, 13.08, 17.663], [-1.357, 5.554, 17.716], [2.07, 7.28, 17.724], [-4.834, 8.501, 19.021], [0.976, 5.17, 19.131], [-1.516, 10.14, 19.025], [-3.97, 15.155, 19.059], [-2.376, 3.484, 19.069], [-6.07, 10.99, 19.022], [-0.27, 7.644, 19.12], [-2.747, 12.636, 19.032], [3.088, 9.33, 19.066], [-3.622, 5.968, 19.033], [-5.039, 13.072, 20.473], [0.776, 9.719, 20.485], [-5.868, 6.423, 20.457], [-0.061, 3.088, 20.489], [-2.564, 8.063, 20.439], [-3.789, 10.574, 20.423], [2.029, 7.24, 20.499], [-0.48, 12.203, 20.449], [-7.096, 8.924, 20.456], [-1.326, 5.56, 20.501], [-6.072, 11.001, 21.867], [-0.288, 7.621, 21.912], [-2.753, 12.665, 21.865], [3.076, 9.314, 21.883], [-3.6, 5.976, 21.866], [0.941, 5.16, 21.933], [-1.511, 10.132, 21.862], [-3.993, 15.151, 21.869], [-2.34, 3.49, 21.911], [-4.812, 8.511, 21.85]]}, "structure_relaxed_in_r2scan": {"lattice_angstrom": [[4.154, 8.308, 0.0], [-8.308, 8.308, 0.0], [1.983, -1.077, 40.86]], "species": ["Sc", "Rh", "Sc", "Sc", "Rh", "Rh", "Sc", "Rh", "Rh", "Sc", "Rh", "Rh", "Rh", "Rh", "Rh", "Rh", "Rh", "Rh", "Rh", "Rh", "Sc", "Sc", "Sc", "Sc", "Sc", "Rh", "Rh", "Rh", "Rh", "As", "As", "As", "As", "As", "As", "Ga", "Sc", "Sc", "Ga", "Ga", "Ga", "Ga", "Ga", "As", "As", "As", "As", "As", "As", "In", "In", "In", "In", "In", "In", "As", "As", "As", "As", "As", "As", "Ga", "Ga", "Ga", "Ga", "Ga", "Ga", "As", "As", "As", "As", "As", "As", "In", "In", "In", "In", "In", "In", "As", "As", "As", "As", "As", "As", "Ga", "Ga", "Ga", "Ga", "Ga", "Ga", "As", "As", "As", "As", "As", "As", "In", "In", "In", "In", "In", "In", "As", "As", "As", "As", "As", "As", "Ga", "Ga", "Ga", "Ga", "Ga", "Ga", "As", "As", "As", "As", "As", "As", "In", "In", "In", "In", "In", "In", "As", "As", "As", "As", "As", "As", "Ga", "Ga", "Ga", "Ga", "Ga", "Sc", "Rh", "Rh", "Rh", "Ga", "As", "As", "As", "As", "As", "Rh", "Rh", "As", "Rh", "Sc", "Sc", "Sc", "Sc", "Sc", "Rh", "Rh", "Rh", "Rh", "Rh", "Rh", "Rh", "Rh", "Rh", "Rh", "Sc", "Sc", "Sc", "Rh", "Rh", "Rh", "Rh", "Rh", "Sc", "Sc", "Rh", "Rh", "Rh", "Rh", "Rh", "Rh", "Rh", "Rh", "Rh", "Rh", "Sc", "Sc", "Sc", "Sc", "Sc", "Rh", "Rh", "Rh", "Rh", "Rh", "Rh", "Rh", "Rh", "Rh", "Rh", "Rh", "Rh", "Rh", "Rh", "Rh"], "cartesian_positions_angstrom": [[-5.735, 11.685, -17.643], [-4.56, 9.109, -17.623], [-0.775, 1.71, -17.603], [-2.438, 13.314, -17.614], [-1.21, 10.798, -17.608], [-3.663, 15.87, -17.591], [0.001, 8.292, -17.591], [1.263, 5.85, -17.606], [-2.031, 4.17, -17.514], [-3.346, 6.631, -17.467], [-3.461, 11.181, -16.3], [-4.693, 13.795, -16.271], [0.32, 3.816, -16.232], [2.291, 7.926, -16.247], [1.035, 10.373, -16.221], [-6.777, 9.68, -16.17], [-2.231, 8.648, -16.147], [-4.36, 4.508, -16.136], [-5.673, 6.972, -16.021], [-0.996, 6.213, -16.057], [-4.54, 9.028, -14.988], [-3.781, 16.104, -14.886], [-1.974, 4.018, -14.848], [1.384, 5.849, -14.82], [-1.255, 10.619, -14.792], [-5.479, 11.761, -14.662], [-2.714, 13.169, -14.589], [0.068, 8.312, -14.55], [-3.336, 6.686, -14.401], [2.18, 9.411, -14.296], [0.605, 2.659, -14.167], [-4.568, 4.754, -13.728], [-1.11, 6.513, -13.549], [-4.613, 14.1, -13.253], [-3.566, 10.91, -13.261], [-3.569, 8.248, -12.463], [-6.066, 6.573, -12.534], [-6.05, 10.181, -12.229], [-0.068, 4.377, -12.176], [0.015, 9.006, -12.126], [4.012, 8.352, -12.1], [0.0, 11.566, -11.763], [-4.083, 12.524, -11.456], [2.007, 8.323, -10.664], [-1.941, 8.379, -10.628], [-2.064, 4.086, -10.635], [-6.263, 8.26, -10.392], [1.95, 4.049, -10.475], [-1.909, 12.598, -10.373], [-2.063, 6.23, -9.075], [2.105, 10.349, -8.97], [2.025, 6.304, -8.962], [-2.092, 10.36, -8.91], [-6.273, 10.353, -8.748], [-6.183, 6.27, -8.669], [0.018, 10.385, -7.321], [-4.026, 6.247, -7.266], [-4.134, 10.385, -7.267], [-4.224, 14.538, -7.29], [-0.066, 2.062, -7.25], [-0.04, 6.224, -7.335], [0.0, 12.462, -5.92], [-4.154, 8.308, -5.92], [-4.154, 12.462, -5.92], [0.0, 0.0, -5.92], [0.0, 4.154, -5.92], [0.0, 8.308, -5.92], [-2.077, 12.462, -4.557], [-6.231, 8.308, -4.557], [2.077, 4.154, -4.557], [2.077, 8.308, -4.557], [-2.077, 4.154, -4.557], [-2.077, 8.308, -4.557], [-2.077, 10.385, -2.96], [-2.077, 14.54, -2.96], [-6.231, 10.385, -2.96], [2.077, 6.231, -2.96], [2.077, 10.385, -2.96], [-2.077, 6.231, -2.96], [0.0, 10.385, -1.363], [-4.154, 6.231, -1.363], [-4.154, 10.385, -1.363], [-4.154, 14.54, -1.363], [0.0, 2.077, -1.363], [0.0, 6.231, -1.363], [0.0, 12.462, 0.0], [-4.154, 8.308, 0.0], [-4.154, 12.462, 0.0], [0.0, 0.0, 0.0], [0.0, 4.154, 0.0], [0.0, 8.308, 0.0], [-2.077, 12.462, 1.363], [-6.231, 8.308, 1.363], [2.077, 4.154, 1.363], [2.077, 8.308, 1.363], [-2.077, 4.154, 1.363], [-2.077, 8.308, 1.363], [-2.077, 10.385, 2.96], [-2.077, 14.54, 2.96], [-6.231, 10.385, 2.96], [2.077, 6.231, 2.96], [2.077, 10.385, 2.96], [-2.077, 6.231, 2.96], [0.0, 10.385, 4.557], [-4.154, 6.231, 4.557], [-4.154, 10.385, 4.557], [-4.154, 14.54, 4.557], [0.0, 2.077, 4.557], [0.0, 6.231, 4.557], [0.0, 12.462, 5.92], [-4.154, 8.308, 5.92], [-4.154, 12.462, 5.92], [0.0, 0.0, 5.92], [0.0, 4.154, 5.92], [0.0, 8.308, 5.92], [-2.086, 12.468, 7.272], [-6.249, 8.284, 7.278], [2.089, 4.137, 7.313], [2.086, 8.315, 7.296], [-2.075, 4.075, 7.263], [-2.075, 8.381, 7.287], [-2.126, 6.21, 8.737], [2.266, 6.242, 8.898], [-2.191, 14.526, 8.906], [-6.156, 10.328, 8.905], [-2.076, 2.046, 8.964], [-2.112, 10.462, 8.968], [-0.034, 6.128, 10.331], [-4.184, 6.062, 10.367], [0.049, 1.978, 10.531], [-4.184, 10.568, 10.582], [0.007, 10.263, 10.6], [-4.106, 14.48, 10.814], [-3.535, 8.299, 11.273], [-1.085, 8.228, 11.804], [0.687, 4.023, 11.742], [-0.076, 12.295, 11.999], [-7.867, 8.391, 12.08], [1.891, 6.575, 12.2], [-4.931, 12.522, 12.184], [-0.872, 5.812, 12.729], [-3.856, 6.298, 12.899], [-2.772, 12.493, 13.414], [-4.787, 8.449, 13.664], [-6.1, 11.008, 13.661], [-1.587, 10.151, 13.689], [3.146, 7.941, 14.219], [-2.404, 4.867, 14.297], [-7.079, 8.903, 14.383], [-0.457, 12.184, 14.448], [0.542, 6.456, 14.521], [-3.843, 10.518, 14.537], [-2.294, 7.775, 14.852], [-0.132, 3.296, 14.912], [0.835, 9.586, 14.931], [-5.142, 13.337, 14.887], [-5.916, 6.359, 14.929], [-2.811, 12.622, 16.073], [-3.6, 5.938, 16.168], [-6.089, 11.054, 16.131], [-1.036, 1.063, 16.181], [-1.52, 10.095, 16.154], [-4.777, 8.442, 16.153], [-3.994, 15.229, 16.198], [-2.38, 3.455, 16.229], [-0.215, 7.643, 16.414], [0.989, 5.161, 16.44], [-3.804, 10.568, 17.543], [-0.54, 12.212, 17.576], [-7.055, 8.94, 17.587], [-2.563, 8.062, 17.62], [0.771, 9.746, 17.658], [-0.063, 3.077, 17.658], [-5.894, 6.414, 17.62], [-4.99, 13.092, 17.641], [-1.357, 5.549, 17.715], [2.083, 7.292, 17.728], [-4.813, 8.506, 19.021], [0.977, 5.173, 19.118], [-1.534, 10.153, 19.039], [-3.974, 15.157, 19.072], [-2.379, 3.489, 19.06], [-6.067, 11.008, 19.027], [-0.278, 7.654, 19.116], [-2.767, 12.641, 19.054], [3.091, 9.334, 19.065], [-3.62, 5.984, 19.033], [-5.044, 13.076, 20.459], [0.775, 9.724, 20.464], [-5.861, 6.43, 20.446], [-0.057, 3.088, 20.473], [-2.562, 8.067, 20.44], [-3.802, 10.576, 20.418], [2.02, 7.245, 20.493], [-0.477, 12.209, 20.435], [-7.09, 8.926, 20.429], [-1.313, 5.565, 20.492], [-6.073, 11.004, 21.839], [-0.289, 7.628, 21.889], [-2.75, 12.68, 21.834], [3.07, 9.324, 21.857], [-3.595, 5.987, 21.841], [0.939, 5.164, 21.9], [-1.502, 10.142, 21.836], [-3.999, 15.162, 21.847], [-2.34, 3.504, 21.871], [-4.821, 8.516, 21.843]]}}, {"contact_face": "(100)", "contact_strains_percent": [6.6, 6.6], "area_angstrom2": 69.0, "formula": "As37Ga20In16Rh49Sc21", "electron_barrier_eV": 0.0, "hole_barrier_eV": 0.52, "interface_energy_J_per_m2": -0.47, "rough_electron_barriers_at_the_semiconductors_upper_and_lower_faces_from_the_field_in_its_middle_eV": [0.08, -0.08], "depth_of_the_deepest_atom_whose_bonding_differs_from_the_bulks_angstrom": 4.3, "k_mesh": [4, 4, 1], "largest_force_eV_per_angstrom": 0.08, "relaxation_settled": true, "thickest_mixed_layer_angstrom": 3.7, "contact_atoms": 70, "contact_atoms_over_3.6_angstrom_from_the_semiconductors": 35, "structure_from_the_learned_potential": {"lattice_angstrom": [[8.308, 0.0, 0.0], [0.0, 8.308, 0.0], [2.091, 2.152, 42.059]], "species": ["Rh", "Rh", "Rh", "Rh", "Rh", "Rh", "Rh", "Rh", "Ga", "Ga", "Ga", "Sc", "Sc", "Sc", "Sc", "Rh", "Rh", "As", "As", "Rh", "As", "As", "Ga", "In", "In", "In", "In", "As", "As", "As", "As", "Ga", "Ga", "Ga", "Ga", "As", "As", "As", "As", "In", "In", "In", "In", "As", "As", "As", "As", "Ga", "Ga", "Ga", "Ga", "As", "As", "As", "As", "In", "In", "In", "In", "As", "As", "As", "As", "Ga", "Ga", "Ga", "Ga", "As", "As", "As", "As", "In", "In", "In", "In", "As", "As", "As", "As", "Ga", "Ga", "Ga", "Sc", "As", "As", "Ga", "As", "Rh", "Rh", "Sc", "Sc", "Sc", "Sc", "As", "As", "Rh", "Rh", "Rh", "Rh", "Rh", "Rh", "Rh", "Rh", "Sc", "Sc", "Sc", "Sc", "Rh", "Rh", "Rh", "Rh", "Rh", "Rh", "Rh", "Rh", "Rh", "Rh", "Rh", "Rh", "Sc", "Sc", "Sc", "Sc", "Rh", "Rh", "Rh", "Rh", "Rh", "Rh", "Rh", "Rh", "Rh", "Rh", "Rh", "Rh", "Sc", "Sc", "Sc", "Sc", "Rh", "Rh", "Rh", "Rh"], "cartesian_positions_angstrom": [[4.13, 2.058, -14.672], [1.939, 4.274, -14.54], [6.152, 0.096, -14.545], [2.115, 0.104, -14.542], [6.366, 4.276, -14.512], [-0.01, 2.304, -14.491], [4.135, 6.417, -14.428], [-0.011, 6.296, -14.413], [4.151, 4.212, -13.412], [-0.013, 0.201, -13.216], [4.113, 0.116, -13.031], [6.141, 2.182, -12.757], [2.118, 2.243, -12.726], [1.971, 6.246, -12.688], [6.302, 6.291, -12.691], [8.293, 4.249, -12.565], [8.159, 1.833, -10.985], [4.12, 3.398, -10.941], [1.676, 0.032, -10.766], [4.024, 0.944, -10.75], [6.373, 0.049, -10.714], [1.473, 4.156, -10.618], [6.789, 4.156, -10.626], [6.249, 6.186, -8.982], [6.289, 2.097, -8.888], [1.96, 6.32, -8.918], [2.037, 2.013, -8.903], [-0.061, 6.253, -7.266], [8.324, 2.061, -7.222], [4.136, 6.24, -7.393], [4.169, 2.069, -7.326], [0.0, 0.0, -5.92], [8.308, 4.154, -5.92], [4.154, 0.0, -5.92], [4.154, 4.154, -5.92], [6.231, 8.308, -4.557], [6.231, 4.154, -4.557], [2.077, 0.0, -4.557], [2.077, 4.154, -4.557], [6.231, 6.231, -2.96], [6.231, 2.077, -2.96], [2.077, 6.231, -2.96], [2.077, 2.077, -2.96], [0.0, 6.231, -1.363], [8.308, 2.077, -1.363], [4.154, 6.231, -1.363], [4.154, 2.077, -1.363], [0.0, 0.0, 0.0], [8.308, 4.154, 0.0], [4.154, 0.0, 0.0], [4.154, 4.154, 0.0], [6.231, 8.308, 1.363], [6.231, 4.154, 1.363], [2.077, 0.0, 1.363], [2.077, 4.154, 1.363], [6.231, 6.231, 2.96], [6.231, 2.077, 2.96], [2.077, 6.231, 2.96], [2.077, 2.077, 2.96], [0.0, 6.231, 4.557], [8.308, 2.077, 4.557], [4.154, 6.231, 4.557], [4.154, 2.077, 4.557], [0.0, 0.0, 5.92], [8.308, 4.154, 5.92], [4.154, 0.0, 5.92], [4.154, 4.154, 5.92], [6.227, 8.308, 7.295], [6.228, 4.11, 7.297], [2.079, 0.042, 7.282], [2.084, 4.125, 7.289], [2.226, 6.245, 8.803], [6.192, 6.21, 8.856], [6.053, 2.042, 8.922], [2.189, 2.077, 8.953], [8.246, 2.046, 10.381], [0.078, 6.21, 10.456], [4.142, 2.313, 10.658], [4.204, 6.104, 10.59], [4.208, 0.076, 11.597], [8.27, 0.05, 11.807], [8.129, 4.047, 11.807], [2.151, 6.206, 12.246], [2.052, 3.738, 13.044], [6.207, 8.148, 13.103], [2.115, 0.54, 13.104], [6.157, 4.55, 13.18], [6.25, 6.352, 14.789], [2.055, 2.201, 14.852], [4.121, 4.258, 14.916], [8.204, 0.182, 14.963], [4.25, 0.187, 14.966], [-0.002, 4.281, 14.956], [2.077, 6.436, 15.385], [6.224, 2.256, 16.049], [4.192, 6.39, 16.67], [3.938, 2.244, 16.765], [8.267, 6.397, 16.688], [2.072, 0.208, 16.709], [0.201, 2.237, 16.78], [6.217, 4.554, 16.798], [2.074, 4.29, 16.728], [6.225, -0.064, 16.821], [0.035, 4.362, 18.599], [0.038, 0.126, 18.602], [4.105, 4.356, 18.594], [4.106, 0.132, 18.596], [2.073, 6.396, 18.497], [2.073, 2.254, 18.847], [6.229, 6.392, 18.876], [6.221, 2.241, 18.54], [2.075, 4.454, 20.44], [2.077, 0.042, 20.414], [6.221, 4.183, 20.376], [6.223, 0.294, 20.387], [0.141, 6.401, 20.432], [-0.128, 2.247, 20.379], [4.013, 6.4, 20.423], [4.268, 2.246, 20.389], [-0.054, 4.298, 22.18], [-0.016, 0.202, 22.17], [4.196, 4.31, 22.185], [4.161, 0.19, 22.175], [2.082, 6.417, 22.432], [2.069, 2.246, 21.952], [6.228, 6.392, 21.94], [6.227, 2.253, 22.414], [2.068, 4.193, 23.897], [2.07, 0.321, 23.95], [6.23, 4.442, 24.009], [6.232, 0.037, 23.946], [-0.141, 6.413, 23.927], [0.118, 2.242, 23.975], [4.299, 6.416, 23.943], [4.026, 2.242, 23.967], [0.074, 4.36, 25.727], [0.0, 0.149, 25.756], [4.07, 4.345, 25.722], [4.151, 0.166, 25.754], [2.075, 6.425, 25.49], [2.071, 2.259, 25.865], [6.243, 6.434, 25.862], [6.228, 2.203, 25.524]]}, "structure_relaxed_in_r2scan": {"lattice_angstrom": [[8.308, 0.0, 0.0], [0.0, 8.308, 0.0], [2.078, 2.168, 42.115]], "species": ["Rh", "Rh", "Rh", "Rh", "Rh", "Rh", "Rh", "Rh", "Ga", "Ga", "Ga", "Sc", "Sc", "Sc", "Sc", "Rh", "Rh", "As", "As", "Rh", "As", "As", "Ga", "In", "In", "In", "In", "As", "As", "As", "As", "Ga", "Ga", "Ga", "Ga", "As", "As", "As", "As", "In", "In", "In", "In", "As", "As", "As", "As", "Ga", "Ga", "Ga", "Ga", "As", "As", "As", "As", "In", "In", "In", "In", "As", "As", "As", "As", "Ga", "Ga", "Ga", "Ga", "As", "As", "As", "As", "In", "In", "In", "In", "As", "As", "As", "As", "Ga", "Ga", "Ga", "Sc", "As", "As", "Ga", "As", "Rh", "Rh", "Sc", "Sc", "Sc", "Sc", "As", "As", "Rh", "Rh", "Rh", "Rh", "Rh", "Rh", "Rh", "Rh", "Sc", "Sc", "Sc", "Sc", "Rh", "Rh", "Rh", "Rh", "Rh", "Rh", "Rh", "Rh", "Rh", "Rh", "Rh", "Rh", "Sc", "Sc", "Sc", "Sc", "Rh", "Rh", "Rh", "Rh", "Rh", "Rh", "Rh", "Rh", "Rh", "Rh", "Rh", "Rh", "Sc", "Sc", "Sc", "Sc", "Rh", "Rh", "Rh", "Rh"], "cartesian_positions_angstrom": [[4.143, 2.062, -14.722], [1.968, 4.277, -14.597], [6.152, 0.091, -14.61], [2.146, 0.102, -14.627], [6.381, 4.273, -14.547], [0.003, 2.32, -14.564], [4.153, 6.404, -14.521], [0.008, 6.272, -14.477], [4.174, 4.206, -13.446], [0.006, 0.187, -13.351], [4.13, 0.092, -13.086], [6.194, 2.179, -12.808], [2.101, 2.242, -12.803], [1.992, 6.257, -12.754], [6.32, 6.305, -12.734], [8.313, 4.24, -12.62], [8.194, 1.882, -10.895], [4.089, 3.29, -10.964], [1.69, 0.039, -10.794], [4.067, 0.851, -10.803], [6.41, 0.064, -10.748], [1.471, 4.174, -10.649], [6.802, 4.165, -10.677], [6.234, 6.187, -9.026], [6.277, 2.118, -8.887], [1.975, 6.326, -8.945], [2.05, 2.008, -8.914], [-0.065, 6.251, -7.29], [8.326, 2.064, -7.22], [4.139, 6.234, -7.384], [4.164, 2.071, -7.314], [0.0, 0.0, -5.92], [8.308, 4.154, -5.92], [4.154, 0.0, -5.92], [4.154, 4.154, -5.92], [6.231, 8.308, -4.557], [6.231, 4.154, -4.557], [2.077, 0.0, -4.557], [2.077, 4.154, -4.557], [6.231, 6.231, -2.96], [6.231, 2.077, -2.96], [2.077, 6.231, -2.96], [2.077, 2.077, -2.96], [0.0, 6.231, -1.363], [8.308, 2.077, -1.363], [4.154, 6.231, -1.363], [4.154, 2.077, -1.363], [0.0, 0.0, 0.0], [8.308, 4.154, 0.0], [4.154, 0.0, 0.0], [4.154, 4.154, 0.0], [6.231, 8.308, 1.363], [6.231, 4.154, 1.363], [2.077, 0.0, 1.363], [2.077, 4.154, 1.363], [6.231, 6.231, 2.96], [6.231, 2.077, 2.96], [2.077, 6.231, 2.96], [2.077, 2.077, 2.96], [0.0, 6.231, 4.557], [8.308, 2.077, 4.557], [4.154, 6.231, 4.557], [4.154, 2.077, 4.557], [0.0, 0.0, 5.92], [8.308, 4.154, 5.92], [4.154, 0.0, 5.92], [4.154, 4.154, 5.92], [6.226, 8.297, 7.285], [6.228, 4.118, 7.291], [2.078, 0.052, 7.29], [2.081, 4.11, 7.29], [2.206, 6.239, 8.805], [6.179, 6.212, 8.87], [6.049, 2.037, 8.905], [2.199, 2.079, 8.989], [8.232, 2.058, 10.377], [0.069, 6.204, 10.441], [4.173, 2.315, 10.677], [4.173, 6.072, 10.581], [4.21, 0.051, 11.585], [8.279, 0.041, 11.802], [8.144, 4.067, 11.809], [2.144, 6.219, 12.287], [2.066, 3.731, 12.997], [6.208, 8.104, 13.081], [2.132, 0.612, 13.073], [6.153, 4.596, 13.168], [6.262, 6.363, 14.829], [2.058, 2.222, 14.861], [4.106, 4.276, 14.93], [8.194, 0.206, 14.972], [4.273, 0.205, 14.979], [0.022, 4.307, 14.945], [2.079, 6.472, 15.402], [6.236, 2.269, 15.971], [4.203, 6.404, 16.701], [3.974, 2.272, 16.771], [8.26, 6.415, 16.709], [2.081, 0.246, 16.721], [0.181, 2.262, 16.784], [6.221, 4.536, 16.83], [2.076, 4.301, 16.753], [6.228, -0.021, 16.832], [0.031, 4.376, 18.611], [0.056, 0.149, 18.611], [4.112, 4.371, 18.612], [4.1, 0.148, 18.609], [2.074, 6.414, 18.491], [2.075, 2.277, 18.836], [6.233, 6.412, 18.859], [6.229, 2.263, 18.502], [2.071, 4.48, 20.422], [2.084, 0.06, 20.429], [6.223, 4.202, 20.363], [6.234, 0.324, 20.358], [0.147, 6.42, 20.435], [-0.138, 2.264, 20.37], [4.01, 6.413, 20.432], [4.288, 2.254, 20.374], [-0.048, 4.309, 22.16], [-0.024, 0.219, 22.156], [4.193, 4.313, 22.162], [4.187, 0.217, 22.161], [2.087, 6.419, 22.391], [2.075, 2.277, 21.902], [6.23, 6.414, 21.886], [6.231, 2.268, 22.414], [2.065, 4.203, 23.878], [2.079, 0.336, 23.897], [6.228, 4.462, 23.963], [6.242, 0.043, 23.942], [-0.144, 6.425, 23.888], [0.136, 2.251, 23.949], [4.304, 6.436, 23.896], [4.017, 2.263, 23.946], [0.066, 4.392, 25.715], [0.041, 0.146, 25.749], [4.078, 4.387, 25.701], [4.123, 0.167, 25.74], [2.08, 6.445, 25.44], [2.074, 2.268, 25.841], [6.246, 6.447, 25.837], [6.231, 2.226, 25.46]]}}, {"contact_face": "(110)", "contact_strains_percent": [6.6, 0.5], "area_angstrom2": 69.0, "formula": "As41Ga20In16Rh48Sc20", "electron_barrier_eV": -0.04, "hole_barrier_eV": 0.56, "interface_energy_J_per_m2": -0.17, "rough_electron_barriers_at_the_semiconductors_upper_and_lower_faces_from_the_field_in_its_middle_eV": [-0.19, 0.11], "k_mesh": [4, 2, 1], "largest_force_eV_per_angstrom": 0.102, "relaxation_settled": true, "thickest_mixed_layer_angstrom": 2.3, "contact_atoms": 68, "contact_atoms_over_3.6_angstrom_from_the_semiconductors": 41, "structure_from_the_learned_potential": {"lattice_angstrom": [[4.154, 4.154, 0.0], [-8.308, 8.308, 0.0], [-3.011, 5.843, 43.135]], "species": ["Rh", "Rh", "Rh", "Sc", "Sc", "Sc", "Rh", "Rh", "Rh", "Rh", "Rh", "Rh", "Sc", "Sc", "Sc", "Rh", "Rh", "Rh", "As", "As", "As", "As", "As", "Ga", "Sc", "Ga", "Ga", "Ga", "As", "As", "As", "As", "In", "In", "In", "In", "As", "As", "As", "As", "Ga", "Ga", "Ga", "Ga", "As", "As", "As", "As", "In", "In", "In", "In", "As", "As", "As", "As", "Ga", "Ga", "Ga", "Ga", "As", "As", "As", "As", "In", "In", "In", "In", "As", "As", "As", "As", "Ga", "Ga", "Ga", "Ga", "As", "As", "As", "As", "In", "In", "In", "In", "As", "As", "As", "As", "Ga", "Ga", "Sc", "Ga", "Ga", "Rh", "As", "As", "As", "Rh", "Rh", "As", "Sc", "Sc", "Sc", "Rh", "Rh", "Rh", "Rh", "Rh", "Rh", "Sc", "Sc", "Sc", "Rh", "Rh", "Rh", "Rh", "Rh", "Rh", "Rh", "Rh", "Rh", "Sc", "Sc", "Sc", "Rh", "Rh", "Rh", "Rh", "Rh", "Rh", "Rh", "Rh", "Rh", "Sc", "Sc", "Sc", "Rh", "Rh", "Rh", "Rh", "Rh", "Rh", "Rh", "Rh", "Rh"], "cartesian_positions_angstrom": [[-2.766, 4.82, -17.672], [-5.5, 7.557, -17.636], [0.045, 2.02, -17.65], [-3.433, 9.638, -17.56], [-0.685, 6.889, -17.616], [2.114, 4.092, -17.62], [-1.009, 9.324, -16.218], [1.766, 6.552, -16.322], [-0.326, 4.457, -16.274], [-5.862, 9.955, -16.242], [-3.126, 7.199, -16.22], [-3.717, 12.094, -16.248], [-2.715, 4.736, -15.104], [-5.539, 7.573, -15.025], [0.018, 2.085, -15.053], [-0.692, 6.856, -14.712], [2.131, 4.125, -14.868], [-3.448, 9.58, -14.376], [-1.055, 9.201, -13.745], [-5.812, 10.212, -13.805], [-3.974, 11.982, -13.788], [1.665, 6.37, -13.842], [-2.956, 7.162, -13.78], [-0.117, 4.601, -13.748], [-0.171, 7.255, -12.006], [-4.014, 8.653, -11.929], [-0.061, 3.382, -11.614], [0.044, 0.825, -11.6], [-2.222, 4.122, -10.585], [-6.116, 8.352, -10.581], [-2.069, 8.326, -10.46], [2.067, 4.191, -10.503], [-2.13, 2.104, -8.852], [-2.154, 6.176, -8.905], [-2.036, 10.432, -8.914], [-6.142, 10.421, -8.894], [-0.062, 6.228, -7.284], [-4.169, 6.231, -7.265], [-4.102, 10.398, -7.282], [0.024, 2.076, -7.325], [0.0, 8.308, -5.92], [-4.154, 8.308, -5.92], [0.0, 0.0, -5.92], [0.0, 4.154, -5.92], [-2.077, 8.308, -4.557], [-6.231, 8.308, -4.557], [2.077, 4.154, -4.557], [-2.077, 4.154, -4.557], [-2.077, 6.231, -2.96], [-6.231, 6.231, -2.96], [2.077, 2.077, -2.96], [2.077, 6.231, -2.96], [0.0, 6.231, -1.363], [-4.154, 6.231, -1.363], [-4.154, 10.385, -1.363], [0.0, 2.077, -1.363], [0.0, 8.308, 0.0], [-4.154, 8.308, 0.0], [0.0, 0.0, 0.0], [0.0, 4.154, 0.0], [-2.077, 8.308, 1.363], [-6.231, 8.308, 1.363], [2.077, 4.154, 1.363], [-2.077, 4.154, 1.363], [-2.077, 6.231, 2.96], [-6.231, 6.231, 2.96], [2.077, 2.077, 2.96], [2.077, 6.231, 2.96], [0.0, 6.231, 4.557], [-4.154, 6.231, 4.557], [-4.154, 10.385, 4.557], [0.0, 2.077, 4.557], [0.0, 8.308, 5.92], [-4.154, 8.308, 5.92], [0.0, 0.0, 5.92], [0.0, 4.154, 5.92], [-2.091, 8.356, 7.309], [-6.236, 8.296, 7.339], [2.093, 4.083, 7.245], [-2.08, 4.167, 7.302], [-2.045, 2.011, 8.765], [-6.067, 10.389, 8.933], [-2.175, 6.274, 8.874], [-2.205, 10.394, 8.994], [-4.234, 6.306, 10.538], [0.021, 6.084, 10.398], [0.039, 2.034, 10.47], [-4.2, 10.5, 10.824], [-3.586, 4.129, 11.471], [-1.072, 4.25, 11.854], [1.996, 4.864, 12.082], [-7.302, 8.46, 11.886], [-4.637, 8.307, 12.134], [-0.12, 2.27, 12.959], [-0.709, 7.473, 13.564], [-2.558, 5.67, 13.648], [1.656, 3.362, 14.278], [-0.19, 5.093, 14.232], [-3.057, 7.916, 14.396], [-4.703, 9.69, 14.414], [-2.238, 2.973, 14.708], [-5.148, 5.884, 14.771], [-7.858, 8.498, 14.78], [0.083, 2.616, 15.938], [-0.524, 7.576, 15.973], [-2.697, 5.389, 16.015], [-5.453, 8.161, 16.074], [2.262, 4.849, 16.035], [-3.224, 10.354, 16.112], [-0.224, 5.103, 17.29], [-2.959, 7.847, 17.344], [-5.768, 10.659, 17.35], [-2.318, 3.061, 17.383], [-7.834, 8.578, 17.396], [-5.002, 5.738, 17.417], [0.126, 2.708, 18.687], [-2.581, 5.48, 18.746], [-5.39, 8.213, 18.741], [2.176, 4.76, 18.719], [-0.582, 7.472, 18.727], [-3.335, 10.272, 18.758], [-2.294, 3.032, 20.085], [-5.048, 5.78, 20.102], [-7.839, 8.576, 20.08], [-0.202, 5.091, 20.068], [-2.982, 7.872, 20.085], [-5.758, 10.643, 20.064], [2.214, 4.763, 21.426], [-0.556, 7.513, 21.442], [-3.328, 10.3, 21.443], [0.122, 2.673, 21.423], [-2.633, 5.44, 21.453], [-5.415, 8.214, 21.429], [-0.209, 5.094, 22.786], [-2.982, 7.865, 22.79], [-5.768, 10.652, 22.774], [-2.289, 3.023, 22.81], [-5.059, 5.789, 22.801], [-7.83, 8.563, 22.796], [0.099, 2.666, 24.158], [-2.635, 5.418, 24.163], [-5.417, 8.214, 24.136], [2.217, 4.785, 24.16], [-0.537, 7.516, 24.149], [-3.341, 10.291, 24.146]]}, "structure_relaxed_in_r2scan": {"lattice_angstrom": [[4.154, 4.154, 0.0], [-8.308, 8.308, 0.0], [-2.996, 5.848, 43.131]], "species": ["Rh", "Rh", "Rh", "Sc", "Sc", "Sc", "Rh", "Rh", "Rh", "Rh", "Rh", "Rh", "Sc", "Sc", "Sc", "Rh", "Rh", "Rh", "As", "As", "As", "As", "As", "Ga", "Sc", "Ga", "Ga", "Ga", "As", "As", "As", "As", "In", "In", "In", "In", "As", "As", "As", "As", "Ga", "Ga", "Ga", "Ga", "As", "As", "As", "As", "In", "In", "In", "In", "As", "As", "As", "As", "Ga", "Ga", "Ga", "Ga", "As", "As", "As", "As", "In", "In", "In", "In", "As", "As", "As", "As", "Ga", "Ga", "Ga", "Ga", "As", "As", "As", "As", "In", "In", "In", "In", "As", "As", "As", "As", "Ga", "Ga", "Sc", "Ga", "Ga", "Rh", "As", "As", "As", "Rh", "Rh", "As", "Sc", "Sc", "Sc", "Rh", "Rh", "Rh", "Rh", "Rh", "Rh", "Sc", "Sc", "Sc", "Rh", "Rh", "Rh", "Rh", "Rh", "Rh", "Rh", "Rh", "Rh", "Sc", "Sc", "Sc", "Rh", "Rh", "Rh", "Rh", "Rh", "Rh", "Rh", "Rh", "Rh", "Sc", "Sc", "Sc", "Rh", "Rh", "Rh", "Rh", "Rh", "Rh", "Rh", "Rh", "Rh"], "cartesian_positions_angstrom": [[-2.784, 4.818, -17.687], [-5.516, 7.564, -17.65], [0.025, 2.018, -17.654], [-3.45, 9.619, -17.555], [-0.703, 6.894, -17.611], [2.101, 4.087, -17.617], [-1.035, 9.32, -16.232], [1.75, 6.528, -16.323], [-0.327, 4.457, -16.28], [-5.866, 9.998, -16.249], [-3.135, 7.19, -16.221], [-3.761, 12.072, -16.267], [-2.718, 4.713, -15.148], [-5.562, 7.58, -15.077], [-0.004, 2.082, -15.087], [-0.705, 6.858, -14.756], [2.126, 4.141, -14.875], [-3.475, 9.577, -14.366], [-1.061, 9.208, -13.766], [-5.832, 10.203, -13.815], [-3.964, 11.998, -13.79], [1.672, 6.391, -13.817], [-2.978, 7.15, -13.778], [-0.132, 4.604, -13.759], [-0.109, 7.309, -12.01], [-3.974, 8.659, -11.91], [-0.058, 3.394, -11.62], [0.029, 0.836, -11.589], [-2.204, 4.123, -10.53], [-6.107, 8.366, -10.583], [-2.027, 8.338, -10.44], [2.074, 4.178, -10.484], [-2.132, 2.088, -8.84], [-2.138, 6.197, -8.893], [-2.027, 10.453, -8.905], [-6.129, 10.413, -8.883], [-0.055, 6.227, -7.265], [-4.161, 6.23, -7.257], [-4.091, 10.397, -7.268], [0.027, 2.073, -7.314], [0.0, 8.308, -5.92], [-4.154, 8.308, -5.92], [0.0, 0.0, -5.92], [0.0, 4.154, -5.92], [-2.077, 8.308, -4.557], [-6.231, 8.308, -4.557], [2.077, 4.154, -4.557], [-2.077, 4.154, -4.557], [-2.077, 6.231, -2.96], [-6.231, 6.231, -2.96], [2.077, 2.077, -2.96], [2.077, 6.231, -2.96], [0.0, 6.231, -1.363], [-4.154, 6.231, -1.363], [-4.154, 10.385, -1.363], [0.0, 2.077, -1.363], [0.0, 8.308, 0.0], [-4.154, 8.308, 0.0], [0.0, 0.0, 0.0], [0.0, 4.154, 0.0], [-2.077, 8.308, 1.363], [-6.231, 8.308, 1.363], [2.077, 4.154, 1.363], [-2.077, 4.154, 1.363], [-2.077, 6.231, 2.96], [-6.231, 6.231, 2.96], [2.077, 2.077, 2.96], [2.077, 6.231, 2.96], [0.0, 6.231, 4.557], [-4.154, 6.231, 4.557], [-4.154, 10.385, 4.557], [0.0, 2.077, 4.557], [0.0, 8.308, 5.92], [-4.154, 8.308, 5.92], [0.0, 0.0, 5.92], [0.0, 4.154, 5.92], [-2.088, 8.362, 7.288], [-6.239, 8.308, 7.329], [2.092, 4.077, 7.248], [-2.08, 4.162, 7.287], [-2.056, 2.006, 8.778], [-6.079, 10.389, 8.966], [-2.171, 6.279, 8.853], [-2.204, 10.393, 8.986], [-4.221, 6.313, 10.5], [0.005, 6.054, 10.384], [0.018, 1.979, 10.479], [-4.178, 10.477, 10.818], [-3.569, 4.11, 11.374], [-1.104, 4.244, 11.838], [1.988, 4.882, 12.132], [-7.255, 8.452, 11.884], [-4.579, 8.3, 12.141], [-0.114, 2.29, 12.958], [-0.7, 7.523, 13.536], [-2.556, 5.687, 13.638], [1.656, 3.378, 14.29], [-0.197, 5.129, 14.27], [-3.057, 7.918, 14.417], [-4.725, 9.689, 14.435], [-2.261, 3.0, 14.716], [-5.125, 5.88, 14.807], [-7.852, 8.517, 14.783], [0.052, 2.64, 15.891], [-0.548, 7.537, 15.956], [-2.659, 5.426, 16.013], [-5.446, 8.143, 16.076], [2.243, 4.874, 16.012], [-3.211, 10.352, 16.101], [-0.223, 5.094, 17.285], [-2.952, 7.845, 17.343], [-5.786, 10.673, 17.334], [-2.337, 3.077, 17.374], [-7.829, 8.582, 17.37], [-4.994, 5.734, 17.428], [0.123, 2.709, 18.695], [-2.582, 5.477, 18.762], [-5.376, 8.252, 18.759], [2.172, 4.753, 18.72], [-0.578, 7.47, 18.736], [-3.364, 10.26, 18.764], [-2.285, 3.023, 20.075], [-5.055, 5.786, 20.093], [-7.84, 8.58, 20.058], [-0.201, 5.091, 20.057], [-2.976, 7.874, 20.083], [-5.763, 10.652, 20.048], [2.217, 4.766, 21.418], [-0.546, 7.524, 21.433], [-3.318, 10.312, 21.433], [0.123, 2.682, 21.409], [-2.633, 5.445, 21.448], [-5.409, 8.218, 21.423], [-0.202, 5.094, 22.785], [-2.982, 7.873, 22.801], [-5.768, 10.647, 22.776], [-2.291, 3.026, 22.815], [-5.053, 5.792, 22.802], [-7.835, 8.569, 22.79], [0.086, 2.67, 24.132], [-2.636, 5.408, 24.138], [-5.432, 8.197, 24.11], [2.224, 4.788, 24.132], [-0.535, 7.514, 24.121], [-3.334, 10.311, 24.12]]}}], "notes_on_the_results": {"notes": ["in cells 1, 2 and 4 the two interfaces together are rich in the semiconductor's anions, as the search could choose among a face's endings and add atoms; a real contact with fewer to draw on could have another barrier", "the chemical potentials given are in the middle of the range that the two crystals allow; the search could add or remove atoms at those, as if from a reservoir, and the interface energy includes what that gained; had the two crystals been their only source, with pure elements left over, the same cells would give about 0.7 J/m², or less if those elements reacted in turn", "at electron barriers under 0.17 eV the Fermi level is inside r²SCAN's own conduction band, whose electrons may hold the barrier up", "in all of its cells the two crystals have mixed, so the interface isn't abrupt: the barrier there is that of the mixed layer found, and not of the contact's own crystal and face, and the interface energy includes the heat of that reaction, as far as this thin cell and short search let it go", "the calculated gap is 0.2 to 0.4 eV narrower than the measured one"]}, "run_times": ["structure search with the learned potential PET-MAD, 6 runs (138 to 207 atoms): 468 to 1,115 s each on 16 vCPUs (AMD EPYC, Intel Xeon).", "r²SCAN relaxation in our DFT code, 3 runs (140 to 145 atoms): 168 to 367 s each on 16 vCPUs (AMD EPYC).", "r²SCAN single point in our DFT code (140 atoms): 248 s on 60 vCPUs (AMD EPYC).", "r²SCAN relaxation in our DFT code (207 atoms): 255 s on 60 vCPUs (AMD EPYC).", "r²SCAN single point in our DFT code, 2 runs (143 to 207 atoms): 143 to 274 s each on 60 vCPUs (AMD EPYC, Intel Xeon).", "r²SCAN single point in our DFT code (145 atoms): 132 s on 16 vCPUs (AMD EPYC)."]}